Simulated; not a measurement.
{"formula": "LaSiBO5", "space_group": "P3_1", "property": "refractive index and optical absorption", "method": {"name": "r²SCAN by independent particles, moved to HSE06's gap, without excitons, local fields, phonons or spin–orbit coupling", "program": "dft", "known_error": "In our tests on 54 crystals with direct gaps over 1.2 eV, it missed the refractive index measured below the gap by 3% on average, while Abbe numbers were about a quarter too high, and absorption near the edge was often only half the measured."}, "notes": ["r²SCAN misplaces the f levels of La, so the transitions from or to them are unreliable.", "The onsets share the error of HSE06's gap. In our tests on 19 crystals other than halides to which it gave over 6 eV, HSE06 missed the measured gap, mostly an edge of absorption, by 0.65 eV on average, and was usually too narrow.", "The remaining notes are on the crystal's structure and ground state.", "The gap in r²SCAN is typically 20 to 30% too narrow, by our tests."], "structure": {"cell": {"a": 6.89, "c": 6.738}, "sites": [["La", "3a", -0.0008, 0.4094, 0], ["Si", "3a", 0.4155, 0.002, 0.1683], ["B", "3a", 0.0122, 0.8989, 0.979], ["O", "3a", 0.0524, 0.0011, 0.7851], ["O", "3a", 0.1348, 0.6068, 0.6611], ["O", "3a", 0.1532, 0.3465, 0.361], ["O", "3a", 0.3324, 0.1414, 0.3136], ["O", "3a", 0.5458, 0.3987, 0.6716]], "relaxed_in": "r²SCAN", "starting_structure": "a calculated one from the Materials Project"}, "values": {"refractive_index_at_long_wavelengths": 1.73, "electronic_permittivity": 2.98, "refractive_index_at_589_nm": 1.74, "refractive_index_at_589_nm_by_polarisation": {"across c": 1.74, "along c": 1.75}, "birefringence_at_long_wavelengths": 0.01, "birefringence_at_589_nm": 0.011, "abbe_number": 76, "onset_of_direct_absorption_at_1_per_μm_eV": 7.25, "onset_above_band_gap_eV": 0.07, "onset_of_direct_absorption_at_10_per_μm_eV": 7.82, "direct_absorption_at_589_nm_per_μm": 0, "efficiency_of_an_ideal_solar_cell_0.5_μm_thick_by_direct_absorption_percent": 0.0}, "ground_state": {"method": "r²SCAN", "program": "dft", "energy_above_hull_meV_per_atom": 0, "magnetic_order": "none"}, "notes_on_the_results": {"notes": ["Every transition is moved up by 1.96 eV, which makes the least direct gap 7.18 eV, as in HSE06. That is also its band gap.", "The transition across r²SCAN's least direct gap, at Γ, is weak: its Kane energy 2|p|²/m is 0.02 eV, as a mean over polarisations (0.00 across c and 0.04 along c). That is summed over the 3 transitions within about 0.03 eV of the lowest. The first transition at that point whose mean Kane energy is 1 eV or more lies 1.72 eV higher.", "Up to 14 eV, the mean ε₂, smoothed, has a peak of 4.1 at 11.0 eV."]}, "run_times": {"this_property": ["HSE06 single point with band energies (24 atoms, 18 k-points, bands at 6 k-points): 36 s on 16 vCPUs (AMD EPYC).", "r²SCAN single point with independent-particle optics, 2 runs (24 atoms, 80 k-points): 38 s (1 k-point for the optics, 78 empty bands) and 16 min (100 empty bands) on 4 vCPUs (AMD EPYC).", "Together these used 75 vCPU-minutes."]}}